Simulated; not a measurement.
{"formula": "RbAuH2F8", "space_group": "C2/m", "property": "band gap", "method": {"name": "HSE06, without phonons or spin–orbit coupling, but for the values that name the coupling", "program": "dft", "known_error": "In our one test on a compound with trivalent Cu, Ag or Au, the mixed-valent AgO, HSE06's gap was a few tenths of an eV narrower than the measured one, though it often overstates other metals' gaps between d levels."}, "notes": ["If this gap lies between the filled and the empty d levels of Au, excitations within that shell can absorb light far below it.", "The change that spin–orbit coupling makes to the gap is from HSE06 made self-consistent with it.", "Coordinates of k are in the reciprocal axes of the conventional cell."], "caution": "The crystal's structure or ground state is in some doubt; see the notes after the results.", "structure": {"cell": {"a": 8.299, "b": 5.398, "c": 7.826, "beta": 102.18}, "sites": [["Rb", "2a", 0, 0, 0], ["Au", "2c", 0, 0, 0.5], ["H", "4i", 0.3123, 0, 0.7596], ["F", "4i", 0.2355, 0, 0.5436], ["F", "4i", 0.3262, 0, 0.8832], ["F", "8j", 0.0143, 0.2431, 0.6795]], "relaxed_in": "r²SCAN+rVV10", "starting_structure": "a calculated one from the Alexandria database"}, "values": {"band_gap_eV": 4.34, "gap_type": "direct", "valence_top_at": "zone-boundary point k = (1, 0, 0)", "conduction_bottom_at": "zone-boundary point k = (1, 0, 0)", "least_direct_gap_eV": 4.34, "band_gap_with_spin_orbit_eV": 4.35, "gap_type_with_spin_orbit": "indirect, but nearly direct", "least_direct_gap_with_spin_orbit_eV": 4.36}, "ground_state": {"method": "r²SCAN+rVV10", "program": "dft", "energy_above_hull_meV_per_atom": 38, "band_gap_eV": 2.7, "band_gap_with_spin_orbit_eV": 2.7, "magnetic_order": "none"}, "notes_on_the_results": {"notes": ["The valence bands are as high at the zone-boundary point k = (1, 0, −0.5), to within 0.01 eV.", "In hindsight, the test on AgO probably shows no error of HSE06's.", "The remaining notes are on the crystal's structure and ground state.", "The crystal's relaxation began in space group P-1 with 12 atoms in the primitive cell, and ended within 0.03 Å of the higher symmetry of space group C2/m.", "The crystal's strongest bonds, judged by their lengths, formed layers before its relaxation, and now form a three-dimensional network."]}, "run_times": {"this_property": ["HSE06 single point with band energies, 2 runs (12 atoms): 8 s (24 k-points, bands at 1 k-point) and 22 s (60 k-points, bands at 8 k-points) on 16 vCPUs (Intel Xeon).", "HSE06+SOC single point with band energies (12 atoms, 24 k-points, bands at 1 k-point): 60 s on 16 vCPUs (Intel Xeon).", "Together these used 24 vCPU-minutes."]}}